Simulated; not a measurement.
{"formula": "CuNb2O6", "space_group": "C2/m", "property": "magnetic ground state among collinear orders", "method": {"name": "r²SCAN", "program": "dft", "known_error": "On insulators without a U in our tests, it told rightly whether a magnet has a net moment or is an antiferromagnet in 124 of 135, missed measured ordered moments by 0.4 μB on average, and gave an order to 9 of 22 that really have none. Its competing phases and elements may have used one too. Put on one zero, their energies agreed within 0.13 meV per atom in nine of ten, but about one magnetic run in fifty ended in another state."}, "notes": ["The moments are spins alone, and a site's is that within a sphere whose radius is about 0.4 of its atom's shortest bond.", "A label such as O1 counts that element's sites, in the structure's order."], "caution": "Some of these results are doubtful; see the notes after them.", "structure": {"cell": {"a": 9.784, "b": 3.781, "c": 6.401, "beta": 113.32}, "sites": [["Cu", "2a", 0, 0, 0], ["Nb", "4i", 0.1846, 0, 0.6535], ["O", "4i", 0.0129, 0, 0.7147], ["O", "4i", 0.3044, 0, 0.4291], ["O", "4i", 0.3456, 0, 0.9144]], "relaxed_in": "r²SCAN", "starting_structure": "a calculated one from the Open Quantum Materials Database"}, "values": {"magnetic_order": "antiferromagnetic", "kind_of_order_is_decided_in_this_method": true, "net_moment_μB_per_formula_unit": 0.0, "site_moments_μB": {"Cu": [0.68, -0.68], "O1": [0.05, -0.05], "O3": [0.06, -0.06]}, "list_of_orders": [{"order": "the ground state's order (spins opposed in none of the Cu–Cu pairs at 3.78 Å, none at 5.24 Å and all at 6.40 Å)", "energy_meV_per_magnetic_atom": -6.9}, {"order": "spins opposed in none of the Cu–Cu pairs at 3.78 Å, all at 5.24 Å and all at 6.40 Å", "energy_meV_per_magnetic_atom": -6.7}, {"order": "spins opposed in all of the Cu–Cu pairs at 3.78 Å, half at 5.24 Å and all at 6.40 Å", "energy_meV_per_magnetic_atom": -4.4}, {"order": "spins opposed in none of the Cu–Cu pairs at 3.78 Å, all at 5.24 Å and none at 6.40 Å", "energy_meV_per_magnetic_atom": -1.1}, {"order": "parallel spins", "energy_meV_per_magnetic_atom": 0}]}, "ground_state": {"method": "r²SCAN", "program": "dft", "energy_above_hull_meV_per_atom": 53}, "notes_on_the_results": {"notes": ["By their coarse meshes of k-points, the list's energies can be several meV off.", "Another structure of this formula, a measured one (COD 1006090) in space group P2_1/c, lies 50 meV per atom below the crystal.", "Spins are parallel out to 5.24 Å, and opposed in all of the Cu–Cu pairs at 6.40 Å and in all at 6.61 Å. The spins form alternating (001) layers, 5.9 Å apart.", "This is the lowest state found from seven collinear starts. The list's distances and energies, per Cu, are from rougher runs with fewer k-points, on the structure relaxed from parallel spins. With the full k-points, and relaxed only where that promised a gain, this state lies 6.9 meV per Cu below parallel spins. Relaxing this order promised next to no gain, so its structure is the one to which the parallel start relaxed. The list leaves out further states, from +1.4 up.", "Without a U, the gap in r²SCAN of a compound with moments on an open d shell can be several times too narrow."]}}